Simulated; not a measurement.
{"formula": "Gd3MnI3", "space_group": "P2_1/m", "property": "Bader charges", "method": {"name": "r²SCAN+rVV10, with Bader's analysis of the density", "program": "our DFT code", "known_error": "In our tests on over 100 crystals, our DFT code's and VASP's mean charges of an element differed by 0.01 e in the median, and by about 0.3 e at most, in perchlorates, where our DFT code's match a calculation with all the electrons."}, "notes": ["Sites are numbered by element in the order of the structure's list, and are given only where an element's atoms differ by 0.05 e or more.", "A Bader charge is not an oxidation state: in a salt it's usually smaller, and in an alloy it also counts how the atoms share the space.", "Our own script averages the atoms' charges, and gives any maximum of the density on a bond between two like atoms of a non-metal or metalloid to those atoms.", "Electrons between the atoms, as in an electride, count as an atom's unless the density has a maximum there.", "The values leave out spin–orbit coupling.", "The remaining notes are on the crystal's structure and ground state.", "Without a U, r²SCAN+rVV10 can turn an insulating oxide or halide with moments into a metal.", "r²SCAN+rVV10 can give a metal moments that are too large, or that the real one lacks, and can choose the wrong order."], "caution": "The crystal's structure or ground state is in some doubt; see the notes after the results.", "values": {"mean_charges_e": {"Gd": 1.22, "Mn": -1.44, "I": -0.74}, "charges_of_unlike_sites_e": {"Gd1": 1.26, "Gd2": 1.13, "Gd3": 1.27, "I1": -0.74, "I2": -0.79, "I3": -0.7}, "mean_basin_volumes_Å3": {"Gd": 22.2, "Mn": 26.7, "I": 44.7}}, "structure": {"cell": {"a": 8.802, "b": 4.251, "c": 12.243, "beta": 95.32}, "sites": [["Gd", "2e", 0.0898, 0.25, 0.3198], ["Gd", "2e", 0.1648, 0.25, 0.857], ["Gd", "2e", 0.739, 0.25, 0.8949], ["Mn", "2e", 0.0293, 0.25, 0.0659], ["I", "2e", 0.1509, 0.25, 0.5993], ["I", "2e", 0.5578, 0.25, 0.1368], ["I", "2e", 0.6502, 0.25, 0.6341]], "relaxed_in": "r²SCAN+rVV10", "starting_structure": "a calculated one from the Open Quantum Materials Database"}, "ground_state": {"method": "r²SCAN+rVV10", "program": "our DFT code", "energy_above_hull_meV_per_atom": 0, "magnetic_order": "antiferromagnetic", "kind_of_order_is_decided_in_this_method": false}, "notes_on_the_results": {"notes": ["The remaining notes are on the crystal's structure and ground state.", "The magnetic order is undecided, since the lowest states are too close to rank with confidence."]}, "run_times": {"this_property": ["Our DFT code, r²SCAN+rVV10 single point with Bader charges (28 atoms, 96 k-points, spin-polarised): 9.6 min on 16 vCPUs (AMD EPYC)."]}}